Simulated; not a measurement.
{"formula": "Ag2FeScO4", "space_group": "P-3m1", "property": "phonon spectrum", "method": {"name": "harmonic phonons by finite displacements in r²SCAN+U", "program": "The DFT code for the forces and phonopy 4.13 for the interpolation, with our own scripts for the force constants and sums", "known_error": "In our tests of r²SCAN on magnetic insulators, mostly with a U, the highest optical frequency at Γ, without any longitudinal shift, was typically 1% from the measured one and at worst 35% (17 crystals), and the entropy, which lacks the spins' part, up to 22% too low (4)."}, "notes": ["The force constants are from frozen waves at 12 distinct wavevectors, on a superlattice that is at least 10 Å across.", "In its magnetic state the force constants repeat in a cell 2 times the primitive one, in which modes are counted.", "The LO–TO splitting is from Born charges and ε∞ found by perturbation theory with PBEsol+U, on the crystal as relaxed in PBEsol+U, with a U of 3.5 eV on Fe, so the longitudinal modes and the highest frequency are less sure than the rest.", "The modes are counted in a larger cell than the crystal's primitive one, and each wave holds several of the crystal's own. So Γ, the zone's boundary and a wave that doubles the cell are here the larger cell's, and no frequency counts as the crystal's value at one of those.", "The sums over the modes are given whether or not the crystal survives to each temperature, and leave out anharmonicity, thermal expansion and the spins' part.", "An instability between the calculated wavevectors could be missed, as could a weak one to a uniform strain.", "The Debye temperature is that of a Debye spectrum with the same mean frequency, and can lie far from the usual one, which rests on the sound waves.", "The dispersion's lines are in the reciprocal axes of the conventional cell, and run from Γ up to the wave that doubles the cell in which modes are counted, so each point also has the modes that are folded onto it. A point with * is interpolated, which is least sure for the lowest branches, and can make a real mode imaginary. At ζ = 0 the longitudinal modes have their shift for that direction. The moments make some equivalent directions unlike. Each line is only one of those, and its indices don't say which.", "Wavevectors q are in the reciprocal axes of the conventional cell.", "The remaining notes are on the crystal's structure and ground state.", "In our tests on oxides, the gap in r²SCAN with a U missed measured ones by 0.5 eV on average, and was about as often too wide as too narrow.", "r²SCAN+U can choose the wrong magnetic order, or give one to a crystal that really has none."], "caution": "The crystal's structure or ground state is in some doubt; see the notes after the results.", "values": {"has_imaginary_modes": false, "highest_frequency_cm-1": 700, "dispersion_in_the_larger_cell_cm-1": {"(ζ, 0, 0)": {"ζ = 0": [0, 0, 0, 34, 34, 60, 60, 70, 70, 84, 88, 88, 89, 117, 150, 156, 170, 176, 179, 220, 224, 287, 301, 306, 321, 330, 345, 345, 365, 380, 380, 389, 395, 401, 404, 405, 433, 468, 490, 507, 526, 532, 551, 568, 585, 628, 642, 675], "ζ = 1/4*": [60, 61, 65, 72, 73, 74, 76, 81, 85, 109, 128, 151, 152, 155, 163, 178, 198, 226, 231, 257, 284, 287, 288, 299, 327, 353, 357, 362, 364, 378, 390, 395, 402, 406, 407, 417, 453, 474, 513, 517, 519, 533, 550, 553, 557, 587, 597, 639], "ζ = 1/2": [69, 69, 70, 70, 84, 84, 89, 89, 118, 118, 152, 152, 156, 156, 167, 167, 177, 177, 219, 219, 301, 301, 329, 329, 373, 373, 387, 387, 389, 389, 395, 395, 400, 400, 431, 431, 469, 469, 489, 489, 532, 532, 552, 552, 568, 568, 586, 586]}, "(ζ, ζ, 0)": {"ζ = 0": [0, 0, 0, 34, 34, 60, 60, 70, 70, 84, 88, 88, 89, 117, 150, 156, 170, 176, 179, 220, 224, 293, 301, 306, 318, 330, 345, 345, 364, 380, 380, 389, 395, 401, 404, 405, 434, 468, 490, 506, 526, 532, 551, 568, 585, 628, 642, 675], "ζ = 1/3*": [64, 68, 71, 75, 76, 78, 81, 81, 82, 129, 140, 147, 147, 151, 154, 191, 201, 241, 247, 280, 281, 302, 308, 339, 347, 356, 358, 362, 371, 374, 388, 393, 400, 406, 421, 421, 470, 480, 513, 518, 519, 528, 536, 546, 559, 559, 589, 630], "ζ = 1/2": [69, 69, 70, 70, 84, 84, 89, 89, 118, 118, 152, 152, 156, 156, 167, 167, 177, 177, 219, 219, 301, 301, 329, 329, 373, 373, 387, 387, 389, 389, 395, 395, 400, 400, 431, 431, 469, 469, 489, 489, 532, 532, 552, 552, 568, 568, 586, 586]}, "(0, 0, ζ)": {"ζ = 0": [0, 0, 0, 34, 34, 60, 60, 70, 70, 84, 88, 88, 89, 117, 150, 156, 170, 176, 179, 220, 224, 284, 297, 302, 307, 330, 345, 345, 364, 365, 380, 380, 389, 395, 401, 404, 405, 434, 468, 490, 532, 551, 568, 585, 591, 628, 675, 692], "ζ = 1/4*": [9, 9, 28, 29, 54, 66, 67, 69, 71, 85, 85, 85, 88, 121, 144, 150, 160, 170, 176, 220, 245, 284, 297, 298, 305, 329, 345, 345, 365, 365, 379, 380, 391, 395, 399, 404, 405, 436, 468, 489, 533, 550, 566, 586, 595, 631, 673, 696], "ζ = 1/2": [18, 19, 19, 19, 69, 71, 75, 76, 78, 78, 86, 87, 104, 105, 128, 137, 163, 170, 175, 220, 262, 284, 290, 297, 304, 329, 344, 345, 365, 366, 378, 380, 392, 394, 397, 404, 405, 438, 468, 489, 534, 549, 565, 587, 598, 633, 672, 700]}}, "density_of_states": {"bin_width_cm-1": 40, "percent_of_modes": [0, 13, 8, 8, 6, 5, 3, 6, 5, 11, 9, 4, 4, 8, 5, 3, 1, 0]}, "mean_frequency_cm-1": 307, "mean_frequency_by_element_cm-1": {"Ag": 112, "Fe": 222, "Sc": 291, "O": 431}, "debye_temperature_of_the_mean_frequency_K": 590, "widest_gap_cm-1": 0, "zero_point_energy_meV_per_atom": 57.2, "vibrational_free_energy_meV_per_atom": {"50 K": 57, "100 K": 54, "200 K": 42, "298 K": 22, "600 K": -78, "1000 K": -267}, "vibrational_entropy_J_per_K_mol_atoms": {"50 K": 2.5, "100 K": 7.2, "200 K": 16.1, "298 K": 23.5, "600 K": 39.0, "1000 K": 51.3}, "isochoric_heat_capacity_J_per_K_mol_atoms": {"50 K": 4.6, "100 K": 9.4, "200 K": 16.5, "298 K": 20.2, "600 K": 23.5, "1000 K": 24.4}, "isochoric_specific_heat_at_298_K_J_per_g_K": 0.424, "mean_on_site_force_constant_N_per_m": {"Ag": 130, "Fe": 193, "Sc": 270, "O": 189}, "rms_displacement_along_one_axis_at_298_K_Å": {"Ag": 0.103, "Fe": 0.077, "Sc": 0.074, "O": 0.079}, "rms_displacement_along_one_axis_at_0_K_Å": {"Ag": 0.043, "Fe": 0.041, "Sc": 0.041, "O": 0.054}, "rms_displacement_by_axis_at_298_K_Å": {"Ag": {"c": 0.07, "perpendicular to c": 0.117}, "Fe": {"c": 0.085, "perpendicular to c": 0.073}, "Sc": {"c": 0.092, "perpendicular to c": 0.063}, "O": {"c": 0.075, "perpendicular to c": 0.081}}}, "structure": {"cell": {"a": 3.129, "c": 12.405}, "sites": [["Ag", "2d", "1/3", "2/3", 0.2472], ["Fe", "1a", 0, 0, 0], ["Sc", "1b", 0, 0, 0.5], ["O", "2d", "1/3", "2/3", 0.0793], ["O", "2d", "1/3", "2/3", 0.4149]], "relaxed_in": "r²SCAN+U (U = 2.5 eV on Fe)", "starting_structure": "a calculated one from the Open Quantum Materials Database"}, "ground_state": {"method": "r²SCAN+U", "program": "dft", "energy_above_hull_meV_per_atom": 13, "magnetic_order": "antiferromagnetic"}, "notes_on_the_results": {"notes": ["At Γ the optical modes are at 34, 34, 60, 60, 70, 70, 84, 88, 88, 89, 117, 150, 156, 170, 176, 179, 220, 224, 284, 297, 301, 306, 330, 345, 345, 364, 365, 380, 380, 389, 395, 401, 404, 405, 434, 468, 490, 526, 532, 551, 568, 585, 628, 642 and 675 cm⁻¹. That is without the field of a longitudinal wave, with which the highest is 692 cm⁻¹.", "On the zone's boundary, where a wave doubles the cell, the lowest mode at each point is 18 cm⁻¹ at q = (0, 0, 1/2), 60 cm⁻¹ at q = (1/4, 0, 0), 62 cm⁻¹ at q = (0, 1/4, 1/2), 69 cm⁻¹ at q = (1/2, 0, 1/2), 69 cm⁻¹ at q = (1/2, 0, 0), 72 cm⁻¹ at q = (1/4, 1/4, 0) and 73 cm⁻¹ at q = (1/4, 1/4, 1/2). The softest has 42% of its kinetic energy on Ag, 37% on Fe and 21% on O, and moves the atoms mostly perpendicular to c.", "The spectrum has no gap wider than 6 cm⁻¹.", "The forces are those of its calculated antiferromagnetic order at 0 K.", "The remaining notes are on the crystal's structure and ground state.", "In its magnetic order, a distortion shifts atoms by up to 0.01 Å, which is averaged out in the structure that is given."]}, "run_times": {"this_property": ["r²SCAN+U single point, 163 runs (spin-polarised): from 18 s (32 atoms, 64 k-points) to 9.7 min (128 atoms, 16 k-points) on 16 vCPUs, summing to 9.1 h.", "PBEsol+U single point (32 atoms, 25 k-points, spin-polarised): 32 s on 4 vCPUs (AMD EPYC).", "PBEsol+U single point (32 atoms, 100 k-points, spin-polarised): 18 s on 16 vCPUs (AMD EPYC).", "PBEsol+U relaxation (32 atoms, 25 k-points, spin-polarised, 5 steps): 20 s on 16 vCPUs (AMD EPYC).", "PBEsol+U single point with band energies, 3 runs (32 atoms, 100 k-points, spin-polarised): from 35 s (bands at 25 k-points) to 49 s (bands at 56 k-points) on 16 vCPUs (AMD EPYC), summing to 2.1 min.", "PBEsol+U DFPT permittivity and Born charges with their ground state (32 atoms, 60 k-points, further k-points of its own for the field's response, spin-polarised): 4.6 min on 16 vCPUs (AMD EPYC).", "phonopy, phonon spectrum and thermal properties from given force constants (16 atoms): 4 s on 4 vCPUs (AMD EPYC).", "phonopy, phonon density of states from given force constants (16 atoms): 3 s on 4 vCPUs (AMD EPYC).", "phonopy, phonon dispersion from given force constants (16 atoms): 2 s on 4 vCPUs (AMD EPYC).", "Together these used 148 vCPU-hours."]}}